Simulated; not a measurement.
{"formula": "Ag6TeSe2", "space_group": "C2/c", "property": "electric field gradients and quadrupole couplings", "method": {"name": "r²SCAN", "program": "dft", "known_error": "In our tests on 74 crystals, 83 quadrupole couplings of various elements lay typically 10% from the measured ones, and within 25% four times in five, though small ones can be far off."}, "notes": ["The gradients are for atoms at rest. Vzz is the tensor's principal value of largest size. A site's number counts its element's sites in the structure's order.", "Spin–orbit coupling is left out, which can move the gradients at and beside Te. In our tests it moved some heavy elements' by next to nothing, and Bi's in Bi₂Se₃ by over half.", "The remaining notes are on the crystal's structure and ground state.", "r²SCAN puts Cu's and Ag's filled d levels too high, so such a compound's gap is typically 0.6 to 1.1 eV too narrow, and can close."], "caution": "Some of these results are doubtful; see the notes after them.", "values": {"sites": {"Ag1": {"Vzz_1e21_V_per_m2": 3.6, "asymmetry": 0.74, "Vzz_axis": "at 89° to its shortest bond (to Se)"}, "Ag2": {"Vzz_1e21_V_per_m2": 6.69, "asymmetry": 0.73, "Vzz_axis": "at 78° to its shortest bond (to Se)"}, "Ag3": {"Vzz_1e21_V_per_m2": 10.5, "asymmetry": 0.5, "Vzz_axis": "at 87° to its shortest bond (to Se)"}, "Te": {"Vzz_1e21_V_per_m2": -25.8, "asymmetry": 0.05}, "Se": {"Vzz_1e21_V_per_m2": 6.49, "asymmetry": 0.49}}}, "structure": {"cell": {"a": 12.793, "b": 8.09, "c": 9.051, "beta": 122.21}, "sites": [["Ag", "8f", 0.0753, 0.1896, 0.4921], ["Ag", "8f", 0.0807, 0.4269, 0.9542], ["Ag", "8f", 0.1831, 0.0838, 0.2789], ["Te", "4e", 0, 0.8715, 0.25], ["Se", "8f", 0.1734, 0.4044, 0.2946]], "relaxed_in": "r²SCAN", "starting_structure": "a calculated one from the Alexandria database"}, "ground_state": {"method": "r²SCAN", "program": "dft", "energy_above_hull_meV_per_atom": 39, "magnetic_order": "none"}, "notes_on_the_results": {"notes": ["By Löwdin's projections, Ag1's d orbitals hold 9.93 electrons, and dxy + dx²−y² − (dxz + dyz)/2 − dz² is 0.00, with z along the axis of Vzz; Ag2's d orbitals hold 9.88 electrons, and dxy + dx²−y² − (dxz + dyz)/2 − dz² is −0.03, with z along the axis of Vzz; Ag3's d orbitals hold 9.88 electrons, and dxy + dx²−y² − (dxz + dyz)/2 − dz² is −0.01, with z along the axis of Vzz. These counts move charge from anions to cations, so they compare only between sites with like neighbours, and to about 0.03 electron. A positive imbalance makes Vzz more positive, but uneven p orbitals, which aren't counted, often outweigh it.", "At Te and Se, a coarser mesh of k-points may change the gradient by up to a quarter, or by 0.04 × 10²¹ V/m² where it is small."]}, "run_times": {"this_property": ["r²SCAN single point with electric field gradients, 2 runs (18 atoms): 28 s (240 k-points) and 57 s (480 k-points) on 16 vCPUs (Intel Xeon).", "r²SCAN single point (18 atoms, 240 k-points): 41 s on 16 vCPUs (AMD EPYC).", "Together these used 34 vCPU-minutes."]}}